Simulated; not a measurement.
{"formula": "Fe3Al5O12", "space_group": "C2/m", "property": "refractive index and optical absorption", "method": {"name": "r²SCAN+U by independent particles, moved to HSE06's gap, without excitons, local fields, phonons or spin–orbit coupling", "program": "dft", "known_error": "We have no test on magnets, and in our tests on 54 other crystals with direct gaps over 1.2 eV, it missed the refractive index measured below the gap by 3% on average."}, "notes": ["In a magnet one shift for all transitions is crude, and those within an ion's own shell, which colour many such crystals, are missing.", "The onsets share the error of HSE06's gap. In our tests on 44 magnetic insulators of 3d metals, HSE06 missed the measured gap, mostly an edge of absorption, by 0.7 eV on average, and was usually too wide.", "The remaining notes are on the crystal's structure and ground state.", "In our tests on oxides, the gap in r²SCAN with a U missed measured ones by 0.5 eV on average, and was about as often too wide as too narrow.", "r²SCAN+U can choose the wrong magnetic order, or give one to a crystal that really has none."], "structure": {"cell": {"a": 9.913, "b": 5.716, "c": 13.953, "beta": 90.22}, "sites": [["Fe", "4i", 0.0046, 0, 0.1208], ["Fe", "4i", 0.3294, 0, 0.2063], ["Fe", "4i", 0.3338, 0, 0.4537], ["Al", "4e", 0.25, 0.25, 0], ["Al", "4i", 0.1649, 0, 0.6643], ["Al", "4i", 0.3403, 0, 0.8385], ["Al", "8j", 0.0818, 0.2465, 0.336], ["O", "4i", 0.0005, 0, 0.7401], ["O", "4i", 0.1617, 0, 0.4002], ["O", "4i", 0.1817, 0, 0.9209], ["O", "4i", 0.322, 0, 0.0756], ["O", "4i", 0.3342, 0, 0.595], ["O", "4i", 0.4834, 0, 0.7488], ["O", "8j", 0.0806, 0.2422, 0.5998], ["O", "8j", 0.1026, 0.259, 0.0848], ["O", "8j", 0.2402, 0.2803, 0.2529]], "relaxed_in": "r²SCAN+U (U = 2.5 eV on Fe)", "starting_structure": "a calculated one from the Alexandria database"}, "values": {"refractive_index_at_long_wavelengths": 1.89, "electronic_permittivity": 3.57, "refractive_index_at_589_nm": 1.94, "refractive_index_at_589_nm_by_polarisation": {"at 17° from a": 1.93, "along b": 1.94, "at 17° from c": 1.95}, "birefringence_at_long_wavelengths": 0.021, "birefringence_at_589_nm": 0.026, "abbe_number": 24, "onset_of_direct_absorption_at_1_per_μm_eV": 3.68, "onset_above_band_gap_eV": 0.02, "onset_of_direct_absorption_at_10_per_μm_eV": 4.51, "direct_absorption_at_589_nm_per_μm": 0, "efficiency_of_an_ideal_solar_cell_0.5_μm_thick_by_direct_absorption_percent": 0.5}, "ground_state": {"method": "r²SCAN+U", "program": "dft", "energy_above_hull_meV_per_atom": 62, "magnetic_order": "antiferromagnetic"}, "notes_on_the_results": {"notes": ["Every transition is moved up by 1.15 eV, which makes the least direct gap 3.68 eV, as in HSE06. That is also its band gap, to within 0.02 eV. The calculated cell, of 80 atoms, is nearly 6 copies of a smaller one, whose bands it folds together, so the least direct gap here may be an indirect gap of that smaller cell.", "The transition across r²SCAN+U's least direct gap is weak: its Kane energy 2|p|²/m is 0.03 eV, as a mean over polarisations. Several states lie at each end, and the Kane energy is summed over those at one end. The first transition at that point whose mean Kane energy is 1 eV or more lies 2.61 eV higher.", "Some polarisation reaches 1 per μm at 3.68 eV, and at 4.01 eV all of them do, a spread of 0.34 eV. The first polarisation lies at 20° from c and the last at 16° from a, 85° apart.", "Up to 11 eV, the mean ε₂, smoothed by 0.1 eV, has peaks of 2.6 at 5.8 eV and 2.6 at 7.1 eV."]}, "run_times": {"this_property": ["HSE06 single point with band energies (80 atoms, 8 k-points, bands at 4 k-points, spin-polarised): 97 s on 32 vCPUs (AMD EPYC).", "r²SCAN+U single point with independent-particle optics (80 atoms, 60 k-points, 30-point k-mesh for the optics, 522 bands, k·p interpolation between the k-points, spin-polarised): 9.6 min on 16 vCPUs (Intel Xeon).", "r²SCAN+U single point with independent-particle optics (80 atoms, 60 k-points, 1 k-point for the optics, 172 empty bands, spin-polarised): 5.0 min on 16 vCPUs (AMD EPYC).", "Together these used 4.7 vCPU-hours."]}}